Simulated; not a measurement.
{"formula": "DyGa", "space_group": "Cmcm", "property": "orbital make-up of the electronic states", "method": {"name": "r²SCAN, with Löwdin's projections of the states", "program": "our DFT code", "known_error": "In our tests on 61 crystals, our DFT code and VASP agreed within 0.05 eV on a centre and 1 point on a share nine times in ten, but another choice of orbitals often changes a share by 10 to 60% of itself, and typically moves a centre by 0.1 eV, or by 0.3 for an early metal's d and 0.7 for a metal's p."}, "notes": ["Our DFT code projects the states on free atoms' orbitals, made orthogonal by Löwdin's method, and our own script averages over energy, so counts and shares are approximate.", "A shell's centre is the mean energy of the middle 80% of its filled states, over all its element's atoms, and its marks are the means around their 10% and 90% points. Its count includes its share of the bonds, so a formally empty shell has one too.", "Energies are from the Fermi level, and states are counted down to −17 eV. A shell may have gaps between its marks, so its centre is a mean and needn't be a level. Weight in a distant band can pull a mark far out, and the centre too.", "Densities of states are of both spins, and are converged to about 5%, except beside narrow peaks and in dips. Those at the Fermi level are averaged over about 0.1 eV, so beside a steep edge they take in its tail.", "The rest of the states lies in shells that aren't named, such as most elements' outer s, or in no orbital, as between the atoms. Most metals' empty p shells aren't projected on, so their neighbours' counts and shares take in part of that weight.", "The d shell of Dy is wide enough to take in part of the neighbours' states, so its weight in the filled states and at the Fermi level can be too high.", "The remaining notes are on the crystal's structure and ground state.", "Dy is calculated as trivalent, with its 4f electrons held in the core, so their moment and levels are left out. Its PAW file is pslibrary's, regenerated with an added f projector that was set by agreement with VASP."], "caution": "The crystal's structure or ground state is in some doubt; see the notes after the results.", "values": {"filled_shells": {"Dy 5d": {"electrons_per_atom": 1.9, "centre_eV": -1.61, "lower_mark_eV": -5.7, "upper_mark_eV": -0.2}, "Ga 4s": {"electrons_per_atom": 1.1, "centre_eV": -6.18, "lower_mark_eV": -8.2, "upper_mark_eV": -3.0}, "Ga 4p": {"electrons_per_atom": 2.4, "centre_eV": -1.82, "lower_mark_eV": -5.6, "upper_mark_eV": -0.5}}, "states_at_the_fermi_level_per_eV_per_atom": 0.55, "mean_states_per_eV_per_atom_in_ranges_from_the_fermi_level": {"−1.5 to 0 eV": 0.84, "−0.3 to 0 eV": 0.63, "0 to 0.3 eV": 0.53, "0 to 1.5 eV": 0.53}, "shares_at_the_fermi_level_percent": {"Dy 5d": 71, "Ga 4p": 25, "Ga 4s": 1, "the rest": 4}, "states_at_the_fermi_level_per_eV_per_atom_of_its_element": {"Dy 5d": 0.79, "Ga 4s": 0.007, "Ga 4p": 0.27}}, "structure": {"cell": {"a": 4.311, "b": 10.823, "c": 4.051}, "sites": [["Dy", "4c", 0, 0.1391, 0.25], ["Ga", "4c", 0, 0.4254, 0.25]], "relaxed_in": "r²SCAN", "starting_structure": "a measured one from the Crystallography Open Database"}, "ground_state": {"method": "r²SCAN", "program": "our DFT code", "energy_above_hull_meV_per_atom": 0, "magnetic_order_without_4f_moments": "ferromagnetic"}, "notes_on_the_results": {"notes": ["Within 1.5 eV of the Fermi level the density of states, per eV and atom and averaged over about 0.1 eV, is highest (1.48) at −0.70 eV. It stays above half of that from −1.08 to −0.33 eV. Within 1.5 eV of the Fermi level it is lowest (0.40) at −1.30 eV.", "The remaining notes are on the crystal's structure and ground state.", "DFT often gives a metal weak moments, outside its 4f shells, that the real one lacks, so this one's may not be real."]}, "run_times": {"this_property": ["Our DFT code, r²SCAN single point with density of states (4 atoms, 9×9×9 k-mesh, 16×16×16 k-mesh for the density of states, spin-polarised): 31 s on 16 vCPUs (AMD EPYC)."]}}